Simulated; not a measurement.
{"formula": "RaAt2", "space_group": "Fm-3m", "property": "refractive index and optical absorption", "method": {"name": "r²SCAN+rVV10 by independent particles, moved to HSE06's gap, without excitons, local fields, phonons or spin–orbit coupling", "program": "dft", "known_error": "In our tests on 54 crystals with direct gaps over 1.2 eV, it missed the refractive index measured below the gap by 3% on average, while Abbe numbers were about a quarter too high, and absorption near the edge was often only half the measured."}, "notes": ["The onsets rest on HSE06's gap, which is too narrow in such halides, and leave out excitons, which lower a real edge and so take back part of that error. In our tests on five, that gap lay from 1.5 eV under the measured edge of absorption to 0.3 above it.", "The remaining notes are on the crystal's structure and ground state.", "Nearly all the compounds of At and Ra from which the hull is built are copies of like elements' compounds, so a missing competing phase is likelier than usual.", "Spin–orbit coupling, left out unless a result names it, is strong in At. In our r²SCAN tests it raised four astatides' formation energies by 0.2 eV per At atom, lowered KAtF₄'s by as much, and narrowed the astatides' gaps by up to 0.9 eV.", "The gap in r²SCAN+rVV10 is typically 20 to 30% too narrow, by our tests.", "With spin–orbit coupling a gap in r²SCAN+rVV10 is usually too narrow, so it needn't be nearer the real one than the gap without."], "caution": "Some of these results are doubtful; see the notes after them.", "values": {"refractive_index_at_long_wavelengths": 2.03, "electronic_permittivity": 4.14, "refractive_index_at_589_nm": 2.12, "abbe_number": 17, "onset_of_direct_absorption_at_1_per_μm_eV": 3.76, "onset_above_band_gap_eV": 0.34, "onset_of_direct_absorption_at_10_per_μm_eV": 4.42, "direct_absorption_at_589_nm_per_μm": 0, "efficiency_of_an_ideal_solar_cell_0.5_μm_thick_by_direct_absorption_percent": 0.3}, "structure": {"cell": {"a": 8.629}, "sites": [["Ra", "4a", 0, 0, 0], ["At", "8c", 0.25, 0.25, 0.25]], "relaxed_in": "r²SCAN+rVV10", "starting_structure": "a guess, made by putting other elements into another crystal's structure, with its cell estimated from like compounds, by learned potentials and a fit to DFT's volumes"}, "ground_state": {"method": "r²SCAN+rVV10", "program": "dft", "energy_above_hull_meV_per_atom": 39, "magnetic_order": "none"}, "notes_on_the_results": {"notes": ["Every transition is moved up by 0.36 eV, which makes the least direct gap 3.74 eV, as in HSE06. The band gap in HSE06 is 3.42 eV, and without phonons nothing is absorbed between the two.", "The transition across r²SCAN+rVV10's least direct gap, at Γ, is allowed: its Kane energy 2|p|²/m is 11.49 eV, as a mean over polarisations. That is summed over the 3 transitions within about 0.03 eV of the lowest.", "Up to 11 eV, the mean ε₂, smoothed by 0.1 eV, has peaks of 11 at 5.9 eV, 6.1 at 6.8 eV and 5.2 at 8.2 eV.", "Spin–orbit coupling, which is left out, narrows the least direct gap by 0.97 eV, and may move the onsets by as much. A solar cell's efficiency could be far from this one.", "The remaining notes are on the crystal's structure and ground state.", "The crystal lies 39 meV per atom above another structure of this formula, one built by analogy with a form of BaI₂, in space group Pnma."]}, "run_times": {"this_property": ["HSE06 single point with band energies (3 atoms, 3×3×3 k-mesh, bands at 4 k-points): 6 s on 16 vCPUs (Intel Xeon).", "r²SCAN+rVV10 single point with independent-particle optics, 2 runs (3 atoms, 5×5×5 k-mesh): 11 s (1 k-point for the optics, 16 empty bands) and 42 s (32 empty bands, k·p interpolation between the k-points) on 4 vCPUs (Intel Xeon).", "Together these used 5.1 vCPU-minutes."]}}